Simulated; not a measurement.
{"formula": "Ca4AgAu3", "space_group": "I4/mmm", "property": "electric field gradients and quadrupole couplings", "method": {"name": "r²SCAN", "program": "dft", "known_error": "These runs use's own PAW data, which differ from the ground state's."}, "notes": ["The gradients are for atoms at rest. Vzz is the tensor's principal value of largest size. A coupling is the size of eQVzz/h, for the isotope's tabulated quadrupole moment Q (Stone, IAEA, INDC(NDS)-0833, 2021). A site's number counts its element's sites in the structure's order.", "Spin–orbit coupling is left out, which can move the gradients at and beside Au. In our tests it moved some heavy elements' by next to nothing, and Bi's in Bi₂Se₃ by over half."], "caution": "Some of these results are doubtful; see the notes after them.", "values": {"sites": {"Ca": {"Vzz_1e21_V_per_m2": -0.07, "asymmetry": 0.35, "isotope": "43Ca", "quadrupole_coupling_size_MHz": 0.067, "highest_NQR_line_MHz": 0.014}, "Ag": {"Vzz_1e21_V_per_m2": -0.64, "asymmetry": 0.0}, "Au1": {"Vzz_1e21_V_per_m2": 1.54, "asymmetry": 0.0, "Vzz_axis": "along c", "isotope": "197Au", "quadrupole_coupling_size_MHz": 20.4, "highest_NQR_line_MHz": 10.2}, "Au2": {"Vzz_1e21_V_per_m2": -0.45, "asymmetry": 0.0, "Vzz_axis": "along c", "isotope": "197Au", "quadrupole_coupling_size_MHz": 6.0, "highest_NQR_line_MHz": 3.0}}}, "structure": {"cell": {"a": 5.118, "c": 14.5}, "sites": [["Ca", "8g", 0, 0.5, 0.1272], ["Ag", "2a", 0, 0, 0], ["Au", "2b", 0, 0, 0.5], ["Au", "4e", 0, 0, 0.2463]], "relaxed_in": "r²SCAN", "starting_structure": "a calculated one from the Alexandria database"}, "ground_state": {"method": "r²SCAN", "program": "dft", "energy_above_hull_meV_per_atom": 35, "magnetic_order": "none"}, "notes_on_the_results": {"notes": ["At Au1, a coarser mesh of k-points changes the gradient by 9%.", "At Au2, a coarser mesh of k-points changes the gradient by 19%.", "By Löwdin's projections in the DFT code, Au1's d orbitals hold 9.71 electrons, and dxy + dx²−y² − (dxz + dyz)/2 − dz² is 0.00, with z along the axis of Vzz; Au2's d orbitals hold 9.70 electrons, and dxy + dx²−y² − (dxz + dyz)/2 − dz² is 0.00, with z along the axis of Vzz. These counts move charge from anions to cations, so they compare only between sites with like neighbours, and to about 0.03 electron. A positive imbalance makes Vzz more positive, but uneven p orbitals, which aren't counted, often outweigh it.", "The gradient at Au1 and Au2 is less sure than the known error says. Those of linear gold(I) were 11 to 38% too small, and those of square-planar gold(III) up to 1.9 mm/s off, most of all where the measured one is near zero.", "At Ca and Ag, a coarser mesh of k-points may change the gradient by up to a quarter, or by 0.04 × 10²¹ V/m² where it is small.", "The remaining notes are on the crystal's structure and ground state.", "Another structure of this formula, one from Alexandria in space group Pmm2, lies 31 meV per atom below the crystal."]}, "run_times": {"this_property": ["r²SCAN single point with electric field gradients (8 atoms, 2,048 k-points): 24 s on 4 vCPUs (AMD EPYC).", "r²SCAN single point with electric field gradients on a coarser k-mesh as a check (8 atoms, 972 k-points): 59 s on 4 vCPUs (Intel Xeon).", "r²SCAN single point (8 atoms, 512 k-points): 21 s on 4 vCPUs (Intel Xeon).", "Together these used 6.9 vCPU-minutes."]}}